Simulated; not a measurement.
{"formula": "AgAsSe2", "space_group": "R-3m", "property": "effective masses", "method": {"name": "r²SCAN without spin–orbit coupling or phonons, as the bare bands' conductivity masses, averaged over each edge's carriers at 300 K", "program": "The DFT code and BoltzTraP2 26.3.1"}, "notes": ["A carrier's mass is the harmonic mean over directions.", "The distance to the next band is the least at one k-point, among the states within 0.1 eV of the edge.", "Coordinates of k are in the reciprocal axes of the conventional cell.", "The remaining notes are on the crystal's structure and ground state.", "A real form can lie above another if it is made at high pressure or temperature. DFT can also misrank two forms, as r²SCAN puts rutile above anatase, and hcp Co above bcc.", "r²SCAN puts Cu's and Ag's filled d levels too high, so such a compound's gap is typically 0.6 to 1.1 eV too narrow, and can close."], "caution": "Some of these results are doubtful; see the notes after them.", "values": {"electron_mass_mₑ": 0.16, "electron_masses_by_direction_mₑ": {"in the ab plane": 0.14, "along c": 0.24}, "electron_density_of_states_mass_mₑ": 0.8, "effective_density_of_conduction_states_at_300_K_per_cm3": 1.8e+19, "conduction_bottom_at": "near k = (0, 0.18, 0.35)", "distance_to_the_next_conduction_band_eV": 1.5, "hole_mass_mₑ": 0.24, "hole_masses_by_direction_mₑ": {"in the ab plane": 0.21, "along c": 0.31}, "hole_density_of_states_mass_mₑ": 1.3, "effective_density_of_valence_states_at_300_K_per_cm3": 3.9e+19, "valence_top_at": "near k = (0.21, 0.21, 0)", "distance_to_the_next_valence_band_eV": 0.59}, "structure": {"cell": {"a": 3.892, "c": 19.619}, "sites": [["Ag", "3a", 0, 0, 0], ["As", "3b", 0, 0, 0.5], ["Se", "6c", 0, 0, 0.2454]], "relaxed_in": "r²SCAN", "starting_structure": "a measured one from the Crystallography Open Database"}, "ground_state": {"method": "r²SCAN", "program": "dft", "energy_above_hull_meV_per_atom": 69, "magnetic_order": "none"}, "notes_on_the_results": {"notes": ["HSE06 puts the conduction bottom at zone-boundary point k = (0, 0, 1.5), so the electrons' masses may differ from these.", "The gap of these bands, 0.11 eV, is well under HSE06's with spin–orbit coupling, 0.37, so a light band's mass is probably too light.", "The remaining notes are on the crystal's structure and ground state.", "The crystal lies 69 meV per atom above another structure of this formula, one built by analogy with a form of AgAsS₂, in space group R-3."], "on_the_method": {"known_error": "These bands' gap is far from HSE06's, which our tests don't cover, and a light band's mass can then be off by a factor of two or more."}}, "run_times": {"this_property": ["r²SCAN single point with band energies, 6 runs (4 atoms, 256 k-points): from 2 s (bands at 2 k-points) to 8 s (bands at 320 k-points) on 4 vCPUs (AMD EPYC), summing to 31 s.", "BoltzTraP2, band interpolation and Boltzmann transport (4 atoms, 2 bands, 596 irreducible k-points): 13 s on 4 vCPUs (AMD EPYC).", "Together these used 2.9 vCPU-minutes."]}}